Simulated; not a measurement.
{"formula": "Sc3NiPt2", "space_group": "P-3m1", "property": "Bader charges", "method": {"name": "r²SCAN, with Bader's analysis of the density", "program": "our DFT code", "known_error": "In our tests on over 100 crystals, our DFT code's and VASP's mean charges of an element differed by 0.01 e in the median, and by about 0.3 e at most, in perchlorates, where our DFT code's match a calculation with all the electrons."}, "notes": ["Sites are numbered by element in the order of the structure's list, and are given only where an element's atoms differ by 0.05 e or more.", "A Bader charge is not an oxidation state: in a salt it's usually smaller, and in an alloy it also counts how the atoms share the space.", "Our own script averages the atoms' charges, and gives any maximum of the density on a bond between two like atoms of a non-metal or metalloid to those atoms.", "Electrons between the atoms, as in an electride, count as an atom's unless the density has a maximum there.", "The values leave out spin–orbit coupling."], "values": {"mean_charges_e": {"Sc": 1.63, "Ni": -1.02, "Pt": -1.93}, "charges_of_unlike_sites_e": {"Sc1": 1.62, "Sc2": 1.6, "Sc3": 1.66, "Pt1": -2.19, "Pt2": -1.72, "Pt3": -1.9}, "mean_basin_volumes_Å3": {"Sc": 10.3, "Ni": 18.8, "Pt": 26.4}}, "structure": {"cell": {"a": 4.585, "c": 11.252}, "sites": [["Sc", "2c", 0, 0, 0.2458], ["Sc", "2d", "1/3", "2/3", 0.0817], ["Sc", "2d", "1/3", "2/3", 0.5867], ["Ni", "2d", "1/3", "2/3", 0.8314], ["Pt", "1a", 0, 0, 0], ["Pt", "1b", 0, 0, 0.5], ["Pt", "2d", "1/3", "2/3", 0.3262]], "relaxed_in": "r²SCAN", "starting_structure": "a calculated one from the Alexandria database"}, "ground_state": {"method": "r²SCAN", "program": "our DFT code", "energy_above_hull_meV_per_atom": 5, "magnetic_order": "none"}, "run_times": {"this_property": ["Our DFT code, r²SCAN single point with Bader charges (12 atoms, 605 k-points): 12 s on 16 vCPUs (AMD EPYC)."]}}